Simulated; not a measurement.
{"film": "Pt", "face": "Pt(111)", "precursor": "Pt(CH3)2(cod)", "co_reactants": ["N2H4"], "abbreviations": {"cod": "1,5-cyclooctadiene, C8H12"}, "about": "A calculated cycle of thermal atomic layer deposition (ALD), in growth on one face of the film itself, so it says nothing of nucleation on another material. Its values are calculated, and use a measurement only where they say so. The precursor and the process may never have been tried, and volatility wasn't calculated. * marks an adsorbed species, (g) a gas and (s) a solid. Formulas show which atoms are joined, and no multiple bonds.", "caveat": "In rev-vdW-DF2's tests of this slab with Cl, CO and an adatom, a finer k-mesh than the energies' moved an energy of adsorption by up to 0.02 eV (1.5%), a wider cell (where the site was the same) by 0.03 eV (1.7%), and more held layers by 0.04 eV (2.7%), where the percentages are of those energies' mean size.", "series": ["Thermal ALD on Pt(111) with N2H4, in which the metal's precursor changes", "Thermal ALD on Pt(111) from Pt(CH3)2(cod), in which the co-reactant changes", "Thermal ALD from Pt(CH3)2(cod) and N2H4, in which the film or its face changes"], "conditions": "Pt(CH3)2(cod) at 10 Pa for 2 s, then N2H4 at 100 Pa for 10 s, each followed by 5 s in vacuum.", "method": {"slab": "The slab was cut from the crystal at rev-vdW-DF2's lattice (a = 3.954 Å), and is 6.8 Å thick, with its lowest 50% of atoms held.", "dft": "Plane-wave PAW DFT in our DFT code. Each adsorbed fragment and each step was calculated alone on a slab about 11 to 14 Å wide. Learned potentials proposed poses and paths, and rev-vdW-DF2 gave the structures and the adsorbates' harmonic vibrations. r²SCAN+rVV10, optB88-vdW and RPBE are single points on those. optB88-vdW is close kin to rev-vdW-DF2, so their agreement shows little. RPBE has no dispersion, and can leave a molecule unbound on those structures, which acts as a false barrier to its landing, so its kinetics means little for bulky precursors.", "network": "The steps were listed by rule: the loss of each ligand, the scissions of small fragments, chosen transfers of H and of ligands, and the ways to volatile products. A step outside that list may be faster. A metal complex or silane that any of our cycles doses is taken only in the pose in which it lands, even where a step makes it on the face. Some have a form that is lower by 0.2 to about 2 eV, so such a step can be far too slow. A larger ligand breaks down only by the one or two routes that a rough search with the learned potential PET-MAD found easiest, and takes H in one order. That choice matters: for one Ru precursor, adding other cycles' carbon fragments cut the growth 7 to 600 times, and the precursor's own deposition thousands of times.", "rates": "Harmonic transition-state theory, on the adsorbates' own modes less a saddle's lowest, with those under 50 cm⁻¹ raised to that, and ideal gases with their full entropy. There's no tunnelling, and equivalent paths count once. Diffusion and a molecule's landing in its adsorbed state are assumed to have no barrier. An atom joins or leaves a solid, with no barrier, as a bare adatom. On a flat face a lone one usually lies well above the solid, so the last ligand may leave more easily at a real step or island. A metal atom can also do so with one of the face's O, as at a kink, and in a further run with one halogen. Either can give etching, which may or may not be real. Where DFT's layers of a compound film's own elements, or of Al or Zn, gather into islands, atoms also pass straight between those and the solids, which can speed etching as well as growth, though a step's values are a lone adatom's. Other atoms first have to leave theirs.", "simulation": "Our own mean-field rate equations, with 15 sites a nm² and nothing fitted to measurements, ran from the clean face for up to 100 cycles. Residues can go on building up for thousands, so even a growth that isn't marked as still changing may later fall, or stop. By-products never return, one with a metal, Si or B but no C or H leaves no faster than its vapour pressure in that functional allows (where it isn't also a reactant, and the calculated solids and 100 Pa of O2 can make it up; RPBE's is often many powers of ten above the others', and can give false etching), and the face keeps its structure. In a cycle, residues stay on top and block the face, and a solid that their chemical potentials favour is only noted. The precursor was also run by itself, on the steps that all its cycles on this face share, and once more with its metal's carbides, nitrides, oxides and phosphides free to grow and one atomic layer of the film within reach. Any carbon of its own can also become graphite, with no barrier, in a third such run, and in no other. In those three its own O, and its N except on a nitride, are crowded as its other fragments are. No other solid has a surface of its own, so the model can miss the growth of an oxide that ends a real window. The cycles ended sooner only where they repeated exactly, or were very slow to integrate. Any others are marked as still changing if their deposit varied by over 5% plus 0.005 atoms a nm² in the last 30, unless they swing. A swing's mean can depend on the time steps. Bare foreign adatoms that are under 1e-20 a site name no solid, unless the face also holds islands of them, or bare carbon chains.", "crowding": "A fragment's binding weakens as in DFT's layers of it, or of one with the same two or more atoms other than H, and steeply beyond the densest, which a small cell can make too sharp for a large ligand. Any other, and NH3, is raised by the layer's spreading pressure times its van der Waals footprint, and if it's volatile by at most its binding. Any attraction in DFT's layers is left out, unless single atoms gather into islands. A gas with a calculated vapour pressure counts as volatile above 1e-4 Pa, a sharp switch that can itself start or stop the growth. Only this cycle's own layers lend their curves, so another cycle on this face may crowd the same fragment differently. A molecule that may lie on top of the layer takes almost no room, so one that evaporates slowly can pile up past a layer. A metal complex's saddle is raised as its reactants are, and any other by the mean of its two sides. There are no hydrogen bonds between unlike species, so NH3 and H2O are hindered too much. In 5678 of our rev-vdW-DF2 calculations of a fragment or a saddle in a layer of another, made after this rule was chosen, the mean rise was 0.52 eV, and 0.80 eV by this rule, whose mean error was 0.50 eV (77% of the rises' mean size). 40% of those layers were of O, CO, Cl or F, and 75% on pure metals. A full layer can jam, since a step's products need their whole size in it, which can give a false lack of growth. Growth can be very sensitive to those sizes: making one residue 7% smaller cut one cycle's a hundredfold, and giving fragments that differ only in H their own sizes, in place of one, moved some onsets by over 200 K, in several functionals alike. The model also assumes that H crowds only H, that bare metal atoms crowd only each other, that a co-reactant's own O, N, halogen, Si, B, Al or Zn species crowd only each other (but for O beside a halide or oxide precursor), and that all the rest crowd each other. In DFT's layers those groups do crowd each other. The assumption stands in for a real layer's defects and for reactions on top of it, so the groups' amounts can add up to more than a real face holds. One further run has a single group. Where a layer was calculated in two cells, and its lone fragment binds more strongly in the wider one than in the narrower, that gain is left out, as is any smaller repulsion."}, "checks_against_measurements": ["This model missed our pass mark against published processes (70% of each outcome right, and temperatures within 50 K, better than guessing their median and 75% in order). So did an earlier version, whose cases guided its changes. It ran at its own doses, on flat faces, and is fitted to no case, but wasn't built blind to any. Growth counted, self-limited or not, at any temperature that the paper tried, unless one foreign solid stayed favoured. The figures are rev-vdW-DF2's. Its new cases are too few for a pass. Of 6 processes that grew the metal, it grew it in 3, but all of those are just old cases with one more dose. In 6 that grew an oxide or a nitride, it grew no metal, but nothing else either. For 7 precursors, its temperatures of decomposition were a mean 219 K from the published ones (42% of the absolute temperature; +162 K with its sign), or 120 K (23%; +40 K) if their carbon can become graphite, against 85 K for guessing their median. Many of the published ones are only upper bounds, and one is disputed. On the old cases, which are no test of the changes, it grew the metal in 19 of the 24 that did (RPBE in 4, and rev-vdW-DF2 in 2 if every adsorbate crowds every other), and wrongly in 3 of the 11 that didn't. It was off by 78 K (16%; +58 K) in 18 lowest reported temperatures of growth, against 47 K for guessing, and by 267 K (50%; +255 K) in 8 of decomposition, or 126 K (24%; +37 K) with graphite, against 86 K. Temperatures outside 50 to 650 °C count as those ends, and without graphite 9 of the 15 precursors didn't decompose below 650 °C. Most of the processes that grew the metal burn the ligands of Ru, Rh or Ir, and none confirms the model's growth from a chloride, or of a silicide or an aluminide.", "The model also missed our pass mark on published processes for Co, Cu, Ni, Pt, W and four nitrides, with no silicide or aluminide among them. They were listed beforehand, but the model was then changed after runs on closely related cycles, and a few weren't calculated. In rev-vdW-DF2 it grew the metal in 13 of 15 that did (7 if every adsorbate crowds every other, and 4 in RPBE), though two of those were only a Cu precursor's own decomposition. The count stayed at 13 until more of nitrogen's steps were added, which made it 14, but that came after these results had been seen, so the gain is no test. It grew the metal in just 2 of 12 more that had been set aside as poorer tests. It grew a conducting nitride in 2 of 10 that did, and only from 450 °C. Of 28 that gave an oxide, another nitride or nothing, it wrongly grew the conductor in 11 (4 with that crowding), and nothing in 14. With O₂ or O₃ as the only co-reactant, all 12 processes of Co, Cu, Ni and W really gave oxides, but it gave the metal in 7. It was off by a mean 122 K (23% of the absolute temperature; +89 K with its sign) in 11 lowest reported temperatures of growth, most of all on the nitrides, against 79 K for guessing their median. In 11 temperatures of decomposition, many only bounds and none on Cu or Ni, it was off by 264 K (51%; +264 K), or 135 K (26%; +84 K) with graphite, against 66 K. Those figures count as 650 °C the 2 that didn't grow below that, and the 7 that didn't decompose (1 with graphite).", "Against the tabulated enthalpies of 26 whole reactions of 12 precursors (halides, carbonyls and RuO₄), for each molecule of precursor, the mean absolute error was 1.57 eV (47% of the mean size) in rev-vdW-DF2, 1.59 (47%) in r²SCAN+rVV10, 1.94 (57%) in optB88-vdW and 1.76 (52%) in RPBE. Every one was too far uphill in every method, so the methods' spread doesn't show this error. VASP repeated three of them in all but RPBE, and was a further 0.05 to 0.36 eV uphill (2% to 13% of the error). In rev-vdW-DF2, 93 differences between them of over 0.3 eV (5.1 on average) were 15% off, and 95% had the right sign. So rev-vdW-DF2 missed our pass mark (0.5 eV and 15%). For 3 that burn two precursors' ligands, the mean absolute error was 5.53 eV (8.9% of the mean size) in rev-vdW-DF2, 4.46 (7.1%) in r²SCAN+rVV10, 5.67 (9.1%) in optB88-vdW and 4.88 (7.8%) in RPBE. So rev-vdW-DF2 missed our pass mark (the same).", "Against 15 barriers of small molecules on Ru, Rh, Ir and NiAl, derived from measurements (three are those of functionals that match molecular beams, one of them RPBE), the mean absolute error was 0.41 eV (46% of the mean size) in rev-vdW-DF2, 0.50 (55%) in r²SCAN+rVV10, 0.35 (39%) in optB88-vdW and 0.16 (18%) in RPBE. On average rev-vdW-DF2 put the 7 from the gas 0.56 eV (77%) too low, the 5 splittings on the surface 0.29 eV (31%) too low and the 3 recombinations 0.28 eV (22%) too high. In rev-vdW-DF2, 29 differences between them of over 0.2 eV (0.87 on average) were 58% off, and 86% had the right sign. So rev-vdW-DF2 missed our pass mark (0.2 eV and 25%, with differences under 50% off and 85% right in sign). RPBE met it. Trends between faces are barely tested. No measured case had a halogen, a precursor or a large ligand, or was on Mo or a silicide.", "Against 9 binding energies of H, O and small molecules on Ru, Rh and Ir, derived from measurements, the mean absolute error was 0.33 eV (29% of the mean size) in rev-vdW-DF2, 0.49 (43%) in r²SCAN+rVV10, 0.33 (29%) in optB88-vdW and 0.29 (25%) in RPBE. In rev-vdW-DF2, all of them were too strong. RPBE's error is mostly that of NH₃ and two alkanes, which it binds too weakly or not at all. In rev-vdW-DF2, 7 differences between them of over 0.2 eV (0.61 on average) were 25% off, and 100% had the right sign. So rev-vdW-DF2 missed our pass mark (0.2 eV and 25%, with differences under 50% off and 85% right in sign). Trends between faces are barely tested. No measured case had a halogen, a precursor or a large ligand, or was on Mo or a compound."], "this_network": {"fragments": 73, "steps": {"with a saddle": 95, "with no saddle on their lowest proposed path": 5, "with an estimated top": 2}, "layers": 12}, "how_steps_are_given": "Each functional's list is the reaction energy and the barrier (electronic, in eV), and log10 of the rate constant per second at 200, 300 and 400 °C. All are for the bare face, and count from reactants that lie apart, so crowding changes them. A rate is the constant times each reactant's coverage, and a landing's is for one site at its dose's pressure. The bonds and the prefactor are rev-vdW-DF2's, and the prefactor goes with the electronic barrier at 300 °C. The lists of fastest steps rank only scissions, chosen transfers and desorption, and not additions or most other reverse steps, which may be faster.", "cycle": {"simulation": "rev-vdW-DF2's at 400 °C", "outcome": "self-limited growth", "its last cycle's balance for each Pt atom, to two figures, without traces but with side reactions, which an endless supply of gas can make huge": "Pt(CH3)2(cod)(g) + 420000 N2H4(g) → Pt(s) + 0.067 cod(g) + 0.21 C2H4(g) + 0.097 C2H2(g) + 59000 NHNH(g) + 8.8 HCN(g) + 760000 H2(g) + 350000 N2(g) + 0.055 CH4(g) + 8600 NH3(g)", "route": "One closed route along that cycle's net flows, for one unit of Pt. Others run beside it, so its net reaction needn't be the balance.", "net": {"reaction": "Pt(CH3)2(cod)(g) + 10 N2H4(g) → Pt(s) + 10 HCN(g) + 9 H2(g) + 10 NH3(g)", "electronic energy, and free energy at 200, 300 and 400 °C with each gas at 1 bar, in eV": {"rev-vdW-DF2": [3.23, -12.24, -14.84, -17.46], "r²SCAN+rVV10": [4.33, -11.14, -13.74, -16.36], "optB88-vdW": [2.27, -13.2, -15.79, -18.42], "RPBE": [0.63, -14.84, -17.43, -20.06]}, "agreement": "The functionals agree on the sign at 300 °C, where they differ by up to 3.69 eV, or 24% of its mean size.", "by_other_methods": {"about": "Enthalpy at 298 K, partly from measurement. The gases and the solid's free atoms are in each method, in Gaussians, with rev-vdW-DF2's vibrations. The atoms condense by their elements' measured enthalpies of sublimation (CRC Handbook, 2000), and a compound forms from its elements in rev-vdW-DF2. It has no spin–orbit coupling, whose lowering of a heavy atom would put deposition further downhill. No rate or simulation uses it. Against the tabulated enthalpies of 12 reductions of gaseous halides and oxides by H₂, the mean absolute error was 0.46 eV (20% of the mean size) in ωB97M-V, 0.55 (23%) in ωB97M(2) and 0.35 (15%) in CCSD(T). So ωB97M-V missed our pass mark (0.5 eV and 15%). On the 26 reactions by which the slabs' methods were checked, the mean absolute error was 0.72 eV (21% of the mean size) in ωB97M-V, 0.85 (25%) in ωB97M(2) and 0.32 (9.4%) in CCSD(T). On the 3 that burn ligands, the mean absolute error was 1.68 eV (2.7% of the mean size) in ωB97M-V, 1.68 (2.7%) in ωB97M(2) and 0.32 (2.1%) in CCSD(T) (on the 1 that gave a value). No scored case had Rh or Ir.", "enthalpy_at_25_°C_eV": {"CCSD(T)": -2.61, "ωB97M-V": -1.15, "ωB97M(2)": -1.82}}}, "doses": [{"dose": "Pt(CH3)2(cod)", "sum": "Pt(CH3)2(cod)(g) → Pt(s) + CCHCHCHCCHCHC* + 1/2 CCHCHC* + 6 H2(g)", "steps": [{"step": "Pt(CH3)2(cod)(g) → Pt(CH3)2(cod)*", "rev-vdW-DF2": [-2.1, 0.0, 3.6, 3.6, 3.6], "r²SCAN+rVV10": [-2.68, 0.0, 3.6, 3.6, 3.6], "optB88-vdW": [-2.19, 0.0, 3.6, 3.6, 3.6], "RPBE": [0.37, 0.37, -6.4, -5.6, -5.0]}, {"step": "Pt(CH3)2(cod)* → Pt(CH3)(cod)* + CH3*, with no saddle by assumption", "note": "Many starts of Pt(CH3)2(cod)* fell apart as they relaxed on the learned potential PET-MAD, so the simulation lets it split and rejoin with no saddle, beside any path that has one. DFT didn't test that.", "reaction_energy_eV": {"rev-vdW-DF2": -0.61, "r²SCAN+rVV10": -0.64, "optB88-vdW": -0.59, "RPBE": -0.8}}, {"step": "Pt(CH3)(cod)* → Pt(cod)* + CH3*", "rev-vdW-DF2": [-0.84, 0.45, 9.0, 9.8, 10.3], "r²SCAN+rVV10": [-0.84, 0.5, 8.4, 9.3, 9.9], "optB88-vdW": [-0.84, 0.5, 8.4, 9.3, 9.9], "RPBE": [-1.31, 0.34, 10.1, 10.7, 11.1], "bonds_at_the_saddle": "Pt–C 2.28 Å", "log10_prefactor": 13.7}, {"step": "Pt(cod)* → Pt(cyclo[CH2CH2CHCHCH2CHCHCH])* + H*", "rev-vdW-DF2": [0.28, 1.15, 2.6, 4.4, 5.7], "r²SCAN+rVV10": [0.07, 1.18, 2.3, 4.1, 5.5], "optB88-vdW": [0.41, 1.16, 2.5, 4.3, 5.6], "RPBE": [0.87, 1.4, -0.1, 2.2, 3.8], "bonds_at_the_saddle": "C–H 1.60 Å", "log10_prefactor": 14.6}, {"step": "Pt(cyclo[CH2CH2CHCHCH2CHCHCH])* → Pt* + cyclo[CH2CH2CHCHCH2CHCHCH]*", "note": "Its top is the highest of several saddles.", "rev-vdW-DF2": [0.52, 1.34, -1.3, 1.2, 2.9], "r²SCAN+rVV10": [0.38, 1.27, -0.6, 1.7, 3.4], "optB88-vdW": [0.56, 1.37, -1.6, 0.9, 2.7], "RPBE": [0.91, 1.77, -5.9, -2.6, -0.3], "bonds_at_the_saddle": "Pt–C 2.69 Å", "log10_prefactor": 12.9}, {"step": "cyclo[CH2CH2CHCHCH2CHCHCH]* → cyclo[CCHCH2CH2CHCHCH2CH]* + H*", "rev-vdW-DF2": [0.06, 0.66, 7.5, 8.5, 9.2], "r²SCAN+rVV10": [-0.06, 0.6, 8.1, 9.0, 9.7], "optB88-vdW": [0.18, 0.77, 6.2, 7.5, 8.4], "RPBE": [0.16, 0.76, 6.4, 7.6, 8.5], "bonds_at_the_saddle": "C–H 1.58 Å", "log10_prefactor": 14.3}, {"step": "cyclo[CCHCH2CH2CHCHCH2CH]* → cyclo[CCH2CH2CHCCHCH2CH]* + H*", "rev-vdW-DF2": [-0.28, 0.48, 9.1, 9.7, 10.2], "r²SCAN+rVV10": [-0.33, 0.47, 9.2, 9.8, 10.2], "optB88-vdW": [-0.15, 0.62, 7.6, 8.5, 9.1], "RPBE": [-0.09, 0.68, 7.0, 8.0, 8.7], "bonds_at_the_saddle": "C–H 1.50 Å", "log10_prefactor": 13.9}, {"step": "cyclo[CCH2CH2CHCCHCH2CH]* → cyclo[CCHCH2CHCCHCH2CH]* + H*", "rev-vdW-DF2": [-0.07, 0.78, 6.0, 7.3, 8.2], "r²SCAN+rVV10": [-0.17, 0.75, 6.4, 7.6, 8.4], "optB88-vdW": [0.05, 0.9, 4.7, 6.2, 7.3], "RPBE": [0.09, 0.93, 4.4, 5.9, 7.0], "bonds_at_the_saddle": "C–H 1.58 Å", "log10_prefactor": 14.1}, {"step": "cyclo[CCHCH2CHCCHCH2CH]* → cyclo[CCCH2CHCCHCH2CH]* + H*", "rev-vdW-DF2": [0.21, 1.02, 3.6, 5.4, 6.6], "r²SCAN+rVV10": [0.05, 0.94, 4.4, 6.0, 7.1], "optB88-vdW": [0.33, 1.13, 2.4, 4.4, 5.7], "RPBE": [0.33, 1.14, 2.4, 4.3, 5.7], "bonds_at_the_saddle": "C–H 1.51 Å", "log10_prefactor": 14.3}, {"step": "cyclo[CCCH2CHCCHCH2CH]* → cyclo[CCCHCH2CHCCHCH]* + H*", "rev-vdW-DF2": [0.11, 1.05, 3.8, 5.5, 6.7], "r²SCAN+rVV10": [0.0, 1.1, 3.3, 5.0, 6.3], "optB88-vdW": [0.21, 1.07, 3.5, 5.3, 6.5], "RPBE": [0.23, 1.1, 3.2, 5.0, 6.3], "bonds_at_the_saddle": "C–H 1.35 Å", "log10_prefactor": 14.7}, {"step": "cyclo[CCCHCH2CHCCHCH]* → CCHCH2CHCCHCHC*", "rev-vdW-DF2": [-0.67, 1.03, 2.8, 4.7, 6.0], "r²SCAN+rVV10": [-0.81, 1.03, 2.8, 4.7, 6.0], "optB88-vdW": [-0.71, 0.99, 3.2, 5.0, 6.3], "RPBE": [-0.81, 0.97, 3.5, 5.2, 6.5], "bonds_at_the_saddle": "C–C 1.98 Å", "log10_prefactor": 13.7}, {"step": "CCHCH2CHCCHCHC* → CCHCHCHCCHCHC* + H*", "rev-vdW-DF2": [0.18, 1.07, 3.5, 5.3, 6.5], "r²SCAN+rVV10": [0.1, 1.13, 2.9, 4.7, 6.0], "optB88-vdW": [0.25, 1.11, 3.1, 4.9, 6.2], "RPBE": [0.31, 1.17, 2.5, 4.4, 5.7], "bonds_at_the_saddle": "C–H 1.52 Å", "log10_prefactor": 14.7}, {"step": "CH3* → CH2* + H*", "times": "2", "rev-vdW-DF2": [0.09, 0.7, 5.6, 6.7, 7.5], "r²SCAN+rVV10": [-0.02, 0.63, 6.4, 7.3, 8.0], "optB88-vdW": [0.22, 0.83, 4.2, 5.6, 6.5], "RPBE": [0.28, 0.88, 3.7, 5.2, 6.2], "bonds_at_the_saddle": "C–H 1.54 Å", "log10_prefactor": 12.9}, {"step": "CH2* → CH* + H*", "times": "2", "rev-vdW-DF2": [-0.62, 0.18, 12.1, 12.3, 12.4], "r²SCAN+rVV10": [-0.77, 0.08, 13.0, 13.1, 13.1], "optB88-vdW": [-0.5, 0.28, 11.0, 11.3, 11.6], "RPBE": [-0.52, 0.27, 11.2, 11.5, 11.7], "bonds_at_the_saddle": "C–H 1.35 Å", "log10_prefactor": 13.9}, {"step": "CH* → C* + H*", "rev-vdW-DF2": [0.46, 1.2, 1.6, 3.6, 5.1], "r²SCAN+rVV10": [0.29, 1.1, 2.6, 4.5, 5.8], "optB88-vdW": [0.55, 1.3, 0.5, 2.8, 4.4], "RPBE": [0.61, 1.36, -0.1, 2.2, 3.9], "bonds_at_the_saddle": "C–H 1.54 Å", "log10_prefactor": 14.2}, {"step": "2 CH* → C2H2*", "times": "1/2", "note": "Its lowest proposed path had no saddle. Any further barrier is the height of a pose on that path over the lowest one.", "rev-vdW-DF2": [0.65, 1.58, -3.9, -0.9, 1.2], "r²SCAN+rVV10": [0.79, 1.68, -5.0, -1.8, 0.4], "optB88-vdW": [0.61, 1.58, -3.9, -0.9, 1.2], "RPBE": [0.66, 1.61, -4.2, -1.2, 0.9], "log10_prefactor": 13.0}, {"step": "C2H2* + C* → CHCHC*", "times": "1/2", "rev-vdW-DF2": [0.11, 1.41, -1.6, 1.0, 2.8], "r²SCAN+rVV10": [0.22, 1.59, -3.5, -0.6, 1.5], "optB88-vdW": [0.08, 1.36, -1.1, 1.4, 3.2], "RPBE": [0.05, 1.35, -0.9, 1.5, 3.3], "bonds_at_the_saddle": "C–C 2.11 Å", "log10_prefactor": 13.4}, {"step": "CHCHC* + C* → CCHCHC*", "times": "1/2", "rev-vdW-DF2": [-0.48, 1.35, -1.1, 1.4, 3.2], "r²SCAN+rVV10": [-0.31, 1.56, -3.3, -0.5, 1.5], "optB88-vdW": [-0.5, 1.33, -0.9, 1.5, 3.3], "RPBE": [-0.54, 1.31, -0.7, 1.7, 3.4], "bonds_at_the_saddle": "C–C 2.19 Å", "log10_prefactor": 13.3}, {"step": "2 H* → H2*, with no saddle by assumption", "times": "6", "note": "Many starts of H2* fell apart as they relaxed on the learned potential PET-MAD, so the simulation lets it split and rejoin with no saddle, beside any path that has one. DFT didn't test that.", "reaction_energy_eV": {"rev-vdW-DF2": 0.86, "r²SCAN+rVV10": 1.13, "optB88-vdW": 0.69, "RPBE": 0.65}}, {"step": "H2* → H2(g)", "times": "6", "rev-vdW-DF2": [0.06, 0.06, 11.6, 11.6, 11.5], "r²SCAN+rVV10": [0.08, 0.08, 11.4, 11.4, 11.3], "optB88-vdW": [0.07, 0.07, 11.5, 11.5, 11.4], "RPBE": [-0.04, 0.0, 12.7, 12.4, 12.3], "log10_prefactor": 12.1}, {"step": "Pt* → Pt(s)", "reaction_energy_eV": {"rev-vdW-DF2": -1.16, "r²SCAN+rVV10": -1.13, "optB88-vdW": -1.11, "RPBE": -1.03}}]}, {"dose": "N2H4", "sum": "CCHCHCHCCHCHC* + 1/2 CCHCHC* + 10 N2H4(g) → 10 HCN(g) + 3 H2(g) + 10 NH3(g)", "steps": [{"step": "CCHCHCHCCHCHC* → CHCHCCHCHC* + CHC*", "rev-vdW-DF2": [0.69, 1.34, 0.1, 2.5, 4.1], "r²SCAN+rVV10": [0.62, 1.41, -0.6, 1.9, 3.6], "optB88-vdW": [0.64, 1.21, 1.4, 3.6, 5.1], "RPBE": [0.55, 1.17, 1.9, 4.0, 5.4], "bonds_at_the_saddle": "C–C 2.41 Å", "log10_prefactor": 14.2}, {"step": "CHCHCCHCHC* → CHCCHCHC* + CH*", "rev-vdW-DF2": [-0.25, 1.01, 2.7, 4.5, 5.8], "r²SCAN+rVV10": [-0.39, 0.95, 3.3, 5.0, 6.2], "optB88-vdW": [-0.11, 1.14, 1.3, 3.3, 4.7], "RPBE": [-0.15, 1.12, 1.5, 3.5, 4.9], "bonds_at_the_saddle": "C–C 1.96 Å", "log10_prefactor": 13.3}, {"step": "CHCCHCHC* → CCHCHC* + CH*", "rev-vdW-DF2": [-0.34, 1.32, -0.6, 1.8, 3.5], "r²SCAN+rVV10": [-0.67, 1.27, -0.1, 2.2, 3.8], "optB88-vdW": [-0.18, 1.39, -1.3, 1.2, 3.0], "RPBE": [-0.12, 1.38, -1.2, 1.3, 3.1], "bonds_at_the_saddle": "C–C 1.92 Å", "log10_prefactor": 13.4}, {"step": "N2H4(g) → N2H4*", "times": "10", "rev-vdW-DF2": [-1.53, 0.0, 5.2, 5.1, 5.1], "r²SCAN+rVV10": [-1.74, 0.0, 5.2, 5.1, 5.1], "optB88-vdW": [-1.52, 0.0, 5.2, 5.1, 5.1], "RPBE": [-0.76, 0.0, 5.2, 5.1, 5.1]}, {"step": "N2H4* → NH2NH* + H*", "times": "10", "rev-vdW-DF2": [-0.03, 0.79, 5.1, 6.2, 7.0], "r²SCAN+rVV10": [-0.27, 0.74, 5.5, 6.6, 7.4], "optB88-vdW": [0.11, 0.86, 4.3, 5.6, 6.5], "RPBE": [0.37, 1.05, 2.3, 3.9, 5.1], "bonds_at_the_saddle": "N–H 1.57 Å", "log10_prefactor": 13.1}, {"step": "NH2NH* → NH2* + NH*", "times": "10", "rev-vdW-DF2": [-0.77, 0.95, 5.2, 6.8, 8.0], "r²SCAN+rVV10": [-0.89, 1.06, 4.0, 5.8, 7.1], "optB88-vdW": [-0.76, 0.91, 5.6, 7.2, 8.3], "RPBE": [-0.72, 0.89, 5.8, 7.3, 8.4], "bonds_at_the_saddle": "N–N 2.36 Å", "log10_prefactor": 15.2}, {"step": "CHC* → CH* + C*", "rev-vdW-DF2": [-0.85, 0.67, 5.3, 6.5, 7.4], "r²SCAN+rVV10": [-1.0, 0.57, 6.3, 7.4, 8.1], "optB88-vdW": [-0.84, 0.76, 4.4, 5.8, 6.7], "RPBE": [-0.84, 0.81, 3.9, 5.3, 6.4], "bonds_at_the_saddle": "C–C 1.52 Å", "log10_prefactor": 12.4}, {"step": "NH2* + NH* → NH3* + N*", "times": "10", "rev-vdW-DF2": [-0.21, 0.96, 4.4, 6.0, 7.1], "r²SCAN+rVV10": [-0.16, 1.11, 2.9, 4.7, 6.0], "optB88-vdW": [-0.23, 0.93, 4.8, 6.3, 7.4], "RPBE": [-0.38, 0.83, 5.8, 7.2, 8.1], "bonds_at_the_saddle": "N–H 1.17 Å, N–H 1.57 Å", "log10_prefactor": 14.5}, {"step": "NH3* → NH3(g)", "times": "10", "rev-vdW-DF2": [1.19, 1.19, 3.8, 5.8, 7.1], "r²SCAN+rVV10": [1.36, 1.36, 2.0, 4.2, 5.8], "optB88-vdW": [1.17, 1.17, 4.1, 6.0, 7.3], "RPBE": [0.62, 0.62, 9.9, 10.8, 11.4], "log10_prefactor": 16.2}, {"step": "CCHCHC* + H* → CHCHCHC*", "times": "3/2", "rev-vdW-DF2": [0.17, 0.63, 6.0, 7.2, 8.1], "r²SCAN+rVV10": [0.39, 0.68, 5.5, 6.8, 7.8], "optB88-vdW": [-0.06, 0.64, 5.9, 7.1, 8.0], "RPBE": [-0.11, 0.66, 5.7, 7.0, 7.9], "bonds_at_the_saddle": "C–H 1.51 Å", "log10_prefactor": 12.8}, {"step": "CHCHCHC* → CHCHC* + CH*", "times": "3/2", "rev-vdW-DF2": [-0.14, 1.16, 1.1, 3.1, 4.5], "r²SCAN+rVV10": [-0.37, 1.09, 1.8, 3.7, 5.1], "optB88-vdW": [0.01, 1.35, -0.9, 1.5, 3.2], "RPBE": [0.04, 1.41, -1.5, 0.9, 2.7], "bonds_at_the_saddle": "C–C 2.03 Å", "log10_prefactor": 13.3}, {"step": "CHCHC* → C2H2* + C*", "times": "3/2", "rev-vdW-DF2": [-0.11, 1.31, -0.1, 2.3, 3.9], "r²SCAN+rVV10": [-0.22, 1.37, -0.7, 1.8, 3.5], "optB88-vdW": [-0.08, 1.28, 0.2, 2.5, 4.1], "RPBE": [-0.05, 1.3, 0.0, 2.3, 4.0], "bonds_at_the_saddle": "C–C 2.11 Å", "log10_prefactor": 13.8}, {"step": "C2H2* → 2 CH*", "times": "3/2", "note": "Its lowest proposed path had no saddle. Any further barrier is the height of a pose on that path over the lowest one.", "rev-vdW-DF2": [-0.65, 0.93, 3.4, 5.0, 6.2], "r²SCAN+rVV10": [-0.79, 0.89, 3.8, 5.3, 6.5], "optB88-vdW": [-0.61, 0.97, 3.0, 4.7, 5.9], "RPBE": [-0.66, 0.95, 3.2, 4.8, 6.0], "log10_prefactor": 13.2}, {"step": "CH* → C* + H*", "times": "15/2", "values": "as above"}, {"step": "C* + N* → CN*", "times": "10", "rev-vdW-DF2": [0.15, 1.71, -4.8, -1.7, 0.5], "r²SCAN+rVV10": [0.35, 1.79, -5.7, -2.4, -0.1], "optB88-vdW": [0.03, 1.73, -5.1, -1.9, 0.4], "RPBE": [-0.08, 1.77, -5.5, -2.2, 0.1], "bonds_at_the_saddle": "C–N 1.68 Å", "log10_prefactor": 13.3}, {"step": "CN* + H* → HCN*", "times": "10", "rev-vdW-DF2": [-0.1, 0.88, 3.5, 5.2, 6.4], "r²SCAN+rVV10": [0.1, 0.98, 2.4, 4.3, 5.6], "optB88-vdW": [-0.22, 0.86, 3.7, 5.4, 6.5], "RPBE": [-0.24, 0.85, 3.8, 5.4, 6.5], "bonds_at_the_saddle": "C–H 1.35 Å", "log10_prefactor": 12.9}, {"step": "HCN* → HCN(g)", "times": "10", "rev-vdW-DF2": [1.12, 1.12, 5.1, 7.1, 8.5], "r²SCAN+rVV10": [1.36, 1.36, 2.6, 5.0, 6.7], "optB88-vdW": [1.07, 1.07, 5.7, 7.6, 8.9], "RPBE": [0.47, 0.47, 12.1, 12.8, 13.1], "log10_prefactor": 17.0}, {"step": "2 H* → H2*, with no saddle by assumption", "times": "3", "values": "as above"}, {"step": "H2* → H2(g)", "times": "3", "values": "as above"}]}]}, "competing_reactions": {"fastest_steps_of_each_reactant_and_ligand": {"Pt(CH3)2(cod)*": [{"step": "Pt(CH3)2(cod)* → Pt(CH3)(cod)* + CH3*, with no saddle by assumption", "values": "as above"}, {"step": "Pt(CH3)2(cod)* → Pt(CH3)2* + cod*", "note": "Its lowest proposed path only rose, with no saddle, so the barrier is a lower bound for that path.", "rev-vdW-DF2": [-0.49, 0.33, 10.9, 11.5, 11.9], "r²SCAN+rVV10": [-0.6, 0.36, 10.5, 11.2, 11.7], "optB88-vdW": [-0.43, 0.24, 11.9, 12.3, 12.6], "RPBE": [-0.66, 0.02, 13.0, 13.1, 13.1], "log10_prefactor": 14.4}, {"step": "Pt(CH3)2(cod)* → Pt(cyclo[CH2CH2CHCHCH2CHCHCH])(CH3)2* + H*", "rev-vdW-DF2": [-0.47, 0.51, 9.6, 10.4, 11.0], "r²SCAN+rVV10": [-0.65, 0.5, 9.6, 10.4, 11.0], "optB88-vdW": [-0.33, 0.49, 9.8, 10.6, 11.1], "RPBE": [-0.28, 0.45, 10.2, 10.9, 11.4], "bonds_at_the_saddle": "C–H 2.58 Å", "log10_prefactor": 14.9}, {"step": "Pt(CH3)2(cod)* → Pt(CH3)2(cod)(g)", "rev-vdW-DF2": [2.1, 2.1, -3.2, 0.6, 3.3], "r²SCAN+rVV10": [2.68, 2.68, -9.4, -4.5, -1.1], "optB88-vdW": [2.19, 2.19, -4.1, -0.2, 2.6], "RPBE": [-0.37, 0.0, 13.0, 13.1, 13.1], "log10_prefactor": 19.1}], "N2H4*": [{"step": "N2H4* → 2 NH2*", "note": "Its top isn't a converged saddle, but is held where a learned potential's was.", "rev-vdW-DF2": [-0.7, 0.58, 7.0, 7.9, 8.5], "r²SCAN+rVV10": [-0.93, 0.61, 6.6, 7.6, 8.3], "optB88-vdW": [-0.64, 0.59, 6.9, 7.8, 8.5], "RPBE": [-0.38, 0.77, 4.9, 6.2, 7.1], "log10_prefactor": 13.0}, {"step": "N2H4* → NH2NH* + H*", "values": "as above"}, {"step": "N2H4* → N2H4(g)", "rev-vdW-DF2": [1.53, 1.53, 0.9, 3.6, 5.4], "r²SCAN+rVV10": [1.74, 1.74, -1.3, 1.7, 3.8], "optB88-vdW": [1.52, 1.52, 1.1, 3.7, 5.5], "RPBE": [0.76, 0.76, 9.1, 10.3, 11.1], "log10_prefactor": 17.0}], "CH3*": [{"step": "CH3* → CH2* + H*", "values": "as above"}, {"step": "CH3* → CH3(g)", "rev-vdW-DF2": [2.28, 2.28, -7.2, -3.2, -0.5], "r²SCAN+rVV10": [2.24, 2.24, -6.8, -2.9, -0.2], "optB88-vdW": [2.25, 2.25, -6.9, -3.0, -0.3], "RPBE": [1.75, 1.75, -1.6, 1.4, 3.5], "log10_prefactor": 16.8}], "cod*": [{"step": "cod* → cyclo[CH2CH2CHCHCH2CHCHCH]* + H*", "rev-vdW-DF2": [-0.33, 0.67, 7.5, 8.5, 9.3], "r²SCAN+rVV10": [-0.48, 0.72, 7.1, 8.1, 8.9], "optB88-vdW": [-0.2, 0.68, 7.5, 8.5, 9.2], "RPBE": [-0.11, 0.73, 6.9, 8.1, 8.8], "bonds_at_the_saddle": "C–H 1.53 Å", "log10_prefactor": 14.4}, {"step": "cod* → cod(g)", "rev-vdW-DF2": [2.21, 2.21, -3.9, 0.2, 3.0], "r²SCAN+rVV10": [2.73, 2.73, -9.4, -4.4, -0.9], "optB88-vdW": [2.14, 2.14, -3.2, 0.8, 3.5], "RPBE": [0.17, 0.17, 13.0, 13.1, 13.1], "log10_prefactor": 19.6}]}, "the_precursor_alone": {"about": "One dose and purge of the precursor on the clean face at 400 °C, in rev-vdW-DF2's simulation.", "gases_given_off_less_taken_up_per_nm2": {"H2(g)": 14, "Pt(CH3)2(cod)(g)": -2.4, "C2H2(g)": 0.18, "cod(g)": 0.14, "CH4(g)": 0.11}, "left_on_each_nm2": {"CCHCHCHCCHCHC*": 2.3, "CCHCHC*": 0.59, "CCHCHCHC*": 0.21, "CHCCHCHC*": 0.19}, "one_of_its_routes": "Pt(CH3)2(cod)(g) → Pt(s) + CCHCHCHCCHCHC* + 1/2 CCHCHC* + 6 H2(g)", "steps": [{"step": "Pt(CH3)2(cod)(g) → Pt(CH3)2(cod)*", "values": "as above"}, {"step": "Pt(CH3)2(cod)* → Pt(CH3)(cod)* + CH3*, with no saddle by assumption", "values": "as above"}, {"step": "Pt(CH3)(cod)* → Pt(cod)* + CH3*", "values": "as above"}, {"step": "Pt(cod)* → Pt(cyclo[CH2CH2CHCHCH2CHCHCH])* + H*", "values": "as above"}, {"step": "Pt(cyclo[CH2CH2CHCHCH2CHCHCH])* → Pt* + cyclo[CH2CH2CHCHCH2CHCHCH]*", "values": "as above"}, {"step": "cyclo[CH2CH2CHCHCH2CHCHCH]* → cyclo[CCHCH2CH2CHCHCH2CH]* + H*", "values": "as above"}, {"step": "cyclo[CCHCH2CH2CHCHCH2CH]* → cyclo[CCH2CH2CHCCHCH2CH]* + H*", "values": "as above"}, {"step": "cyclo[CCH2CH2CHCCHCH2CH]* → cyclo[CCHCH2CHCCHCH2CH]* + H*", "values": "as above"}, {"step": "cyclo[CCHCH2CHCCHCH2CH]* → cyclo[CCCH2CHCCHCH2CH]* + H*", "values": "as above"}, {"step": "cyclo[CCCH2CHCCHCH2CH]* → cyclo[CCCHCH2CHCCHCH]* + H*", "values": "as above"}, {"step": "cyclo[CCCHCH2CHCCHCH]* → CCHCH2CHCCHCHC*", "values": "as above"}, {"step": "CCHCH2CHCCHCHC* → CCHCHCHCCHCHC* + H*", "values": "as above"}, {"step": "CH3* → CH2* + H*", "times": "2", "values": "as above"}, {"step": "CH2* → CH* + H*", "times": "2", "values": "as above"}, {"step": "CH* → C* + H*", "values": "as above"}, {"step": "2 CH* → C2H2*", "times": "1/2", "values": "as above"}, {"step": "C2H2* + C* → CHCHC*", "times": "1/2", "values": "as above"}, {"step": "CHCHC* + C* → CCHCHC*", "times": "1/2", "values": "as above"}, {"step": "2 H* → H2*, with no saddle by assumption", "times": "6", "values": "as above"}, {"step": "H2* → H2(g)", "times": "6", "values": "as above"}, {"step": "Pt* → Pt(s)", "values": "as above"}]}, "by_thermodynamics": {"about": "Each reactant's most favourable overall reaction by itself or with the film, whatever its rate, among the calculated solids and this network's gases, by rev-vdW-DF2's free energy at 300 °C.", "Pt(CH3)2(cod)": {"reaction": "Pt(CH3)2(cod)(g) → Pt(s) + 11/2 C(s) + 9/2 CH4(g)", "electronic energy, and free energy at 200, 300 and 400 °C with each gas at 1 bar, in eV": {"rev-vdW-DF2": [-4.5, -6.96, -7.41, -7.86], "r²SCAN+rVV10": [-4.66, -7.12, -7.57, -8.02], "optB88-vdW": [-4.57, -7.03, -7.49, -7.93], "RPBE": [-4.2, -6.66, -7.12, -7.56]}, "agreement": "The functionals agree on the sign at 300 °C, where they differ by up to 0.45 eV, or 6% of its mean size."}, "N2H4": {"reaction": "N2H4(g) → 2 H2(g) + N2(g)", "electronic energy, and free energy at 200, 300 and 400 °C with each gas at 1 bar, in eV": {"rev-vdW-DF2": [-0.21, -1.88, -2.13, -2.38], "r²SCAN+rVV10": [-0.06, -1.73, -1.98, -2.23], "optB88-vdW": [-0.34, -2.0, -2.25, -2.51], "RPBE": [-0.4, -2.07, -2.32, -2.57]}, "agreement": "The functionals agree on the sign at 300 °C, where they differ by up to 0.34 eV, or 16% of its mean size."}}, "decomposition_in_the_gas": {"method": "Single points in Gaussian bases in our DFT code, on PBE0-D3(BJ) structures, for the single steps that a search with the learned potential OrbMol-v2 found likeliest. Saddles have transition-state theory's rates, and bonds that break without one a ceiling, from rejoining at every collision. The rates are for 10 Pa of the vapour in 100 Pa of N2, and are forward ones alone, so less is lost where the products rejoin. Surfaces, chains and routes of several steps aren't counted, and can be far faster. Against 5 measured rates of silanes' and aluminium alkyls' eliminations at high pressure, the rates were off by a mean factor of 18.1 in ωB97M-V, 19.8 in PBE0-D3(BJ) and 86.0 in r²SCAN-D4. As free-energy barriers, in ωB97M-V, 8 differences between them of over 0.2 eV (0.68 on average) were 29% off, and 100% had the right sign. So ωB97M-V missed our pass mark (tenfold, with differences under 50% off and 85% right in sign). No transition metal's rate was checked, nor the slowing at low pressure. These rates aren't in the simulation.", "Pt(CH3)2(cod)": {"fastest_at_400_°C": "Pt(CH3)2(cod) → Pt(CH3)2 + cod", "doubts": ["The total lacks Pt(CH3)2(cod) → Pt(cod) + C2H6, which has no rate but may be faster.", "A cyclic diene can pass its hydrogens to the metal and on to another ligand, or lose them as H2, in several steps, which the total lacks."], "log10 of a ceiling on the calculated channels' forward rate per second at 200, 300 and 400 °C": {"ωB97M-V": [-5.3, -0.9, 2.2], "PBE0-D3(BJ)": [-5.6, -1.1, 2.0], "r²SCAN-D4": [-6.0, -1.4, 1.7], "ωB97M(2)": [-8.2, -3.2, 0.2], "CCSD(T)": [-5.4, -0.9, 2.2]}}, "N2H4": {"fastest_at_400_°C": "N2H4 → 2 NH2", "doubts": ["The total lacks N2H4 → NHNH + H2, which has no rate but may be faster."], "log10 of a ceiling on the calculated channels' forward rate per second at 200, 300 and 400 °C": {"ωB97M-V": [-16.7, -11.6, -8.0], "PBE0-D3(BJ)": [-16.1, -11.1, -7.6], "r²SCAN-D4": [-13.5, -9.0, -5.9], "ωB97M(2)": [-16.8, -11.7, -8.1], "CCSD(T)": [-15.6, -10.7, -7.3]}}}}, "simulated_growth": {"about": "Simulated every 25 °C. Growth is the metal's atoms a nm² in the last cycle, and counts from 0.15. It's unlimited, as in chemical vapour deposition, if it's over 30 or if a dose of the precursor by itself still deposits over a quarter as much after 200 to 1,900 s of it, on the shared steps, which lack any traps or routes that this cycle's add. That deposit may then still be changing, by tenfold or more. What one reactant deposits otherwise is named at about that share, and etching is a net loss of the metal. Such rates assume an endless supply of gas. Self-limited growth needn't be saturated, since the cycle may clear the residues that stop a reactant by itself. A window is where growth is self-limited, the metal's share of the deposit is within 9 at.% of the film's, the precursor doesn't go on depositing with its residues, and no foreign solid is named. One is named only if it's favoured at the end of every dose (in unlimited growth, of the precursor's), among the elements and the incomplete set of compounds, nearly all binary, that were calculated. The face also has to hold over one atom a nm² of each of its foreign elements, even if only in whole ligands, so a solid may be favoured within a window too. Of several, the one that gains most for each of its atoms is named, though another may be more stable. All four functionals put every checked deposition from a halide, a carbonyl or RuO4 too far uphill, by about half of its enthalpy's mean size, so a lack of growth, or etching, may be false even where they agree.", "doubt": "As the precursor lands, a ligand already lets go of much of its hold on the metal, so its binding includes that, and its first barriers aren't those of the whole molecule. Whether a search finds such a form is partly chance, and can make similar precursors' binding differ by over 2 eV. The precursor's carbon has no sink in the model's main runs, so any that stays shuts the face, and limits the growth by assumption. A lack of deposition by the precursor alone, or a window's upper end, is therefore no sign that it's stable. In the other limit, if its carbon can also become graphite with no barrier, which may be too easy, the precursor alone first goes on depositing at 450 °C in rev-vdW-DF2. Only bare C atoms and chains become graphite, so any other fragments can jam the face, and delay that by over 100 K. Whether rev-vdW-DF2 has a window rests on which adsorbates are assumed to crowd each other.", "rev-vdW-DF2": {"outcomes": {"50 to 325 °C": "no growth of Pt, with solid C favoured", "350 °C": "self-limited growth, with solid C favoured", "375 to 650 °C": "self-limited growth"}, "°C": [100, 150, 200, 250, 300, 350, 400], "Pt in a cycle": [0, 0.012, 0, 0, 0, 1.3, 2.5], "Pt from the precursor alone, with no sink for its carbon": [0, 0.011, 0, 0, 0, 0, 0.013], "Pt from the precursor alone, if its residues can form solids, and its carbon graphite, with no barrier": [0, 0.011, 0.0078, 0, 0, 0, 0], "C left in broken ligands by its first dose": [9.6, 16, 18, 21, 23, 23, 23], "at_325_°C_where_the_cycles_give_no_growth": {"left_on_each_nm2": {"N*": 4.6, "CCHCHCHC*": 3.8, "CCHCHC*": 0.62}, "most_limiting_step": "CHCHCHC* → CHCHC* + CH*, in the dose and purge of N2H4. Its barrier on the bare face is 1.16 eV. Made ten times faster both ways, it raises the growth a few cycles later from 3.9e-05 to 0.00011, the most of 56 tried that pile up no residue. Over the last 20 of 200 more cycles the mean growth is 8e-05 with that haste, and 4.1e-05 without."}}, "r²SCAN+rVV10": {"outcomes": {"50 °C": "no growth of Pt, with solid C favoured", "75 °C": "no growth of Pt", "100 to 275 °C": "no growth of Pt, with solid C favoured", "300 to 650 °C": "self-limited growth"}, "°C": [100, 150, 200, 250, 300, 350, 400], "Pt in a cycle": [0, 0, 0, 0, 0.63, 2.9, 2.9], "Pt from the precursor alone, with no sink for its carbon": [0, 0.02, 0, 0, 0, 0, 0.0074], "Pt from the precursor alone, if its residues can form solids, and its carbon graphite, with no barrier": [0, 0.027, 0, 0, 0, 0, 0], "still_changing_in_the_last_cycle": "175 °C", "C left in broken ligands by its first dose": [12, 17, 18, 20, 22, 22, 22], "at_275_°C_where_the_cycles_give_no_growth": {"left_on_each_nm2": {"CCHCHC*": 4.1, "N*": 1.2, "CCHCHCHC*": 0.24, "CHCHC*": 0.079}, "most_limiting_step": "CHCHCHC* → CHCHC* + CH*, in the dose and purge of N2H4. Its barrier on the bare face is 1.09 eV. Made ten times faster both ways, it raises the growth a few cycles later from 2.1e-05 to 0.00016, the most of 50 tried that pile up no residue. Over the last 20 of 200 more cycles the mean growth is 0.00042 with that haste, and 2.2e-05 without."}}, "optB88-vdW": {"outcomes": {"50 to 325 °C": "no growth of Pt, with solid C favoured", "350 to 375 °C": "self-limited growth, with solid C favoured", "400 to 650 °C": "self-limited growth"}, "°C": [100, 150, 200, 250, 300, 350, 400], "Pt in a cycle": [0, 0.0082, 0, 0, 0, 0.21, 2.8], "Pt from the precursor alone, with no sink for its carbon": [0, 0.007, 0.013, 0, 0, 0, 0], "Pt from the precursor alone, if its residues can form solids, and its carbon graphite, with no barrier": [0, 0.007, 0.022, 0, 0, 0.021, 3.4], "still_changing_in_the_last_cycle": "175 °C", "C left in broken ligands by its first dose": [5.8, 14, 17, 21, 24, 24, 24], "at_325_°C_where_the_cycles_give_no_growth": {"left_on_each_nm2": {"N*": 5.1, "CCHCHCHC*": 3.6, "CCHCHC*": 0.64, "CHCCHCHC*": 0.22}, "most_limiting_step": "None was found within a few cycles, but making CHCHC* → C2H2* + C* ten times faster both ways helps later. Over the last 20 of 200 more cycles the mean growth is 5e-05 with that haste, and 1.9e-05 without. No other step was followed so long."}}, "RPBE": {"outcomes": {"50 to 650 °C": "no growth of Pt"}, "°C": [100, 150, 200, 250, 300, 350, 400], "Pt in a cycle": [0, 0, 0, 0, 0, 0, 0], "Pt from the precursor alone, with no sink for its carbon": [0, 0, 0, 0, 0, 0, 0], "Pt from the precursor alone, if its residues can form solids, and its carbon graphite, with no barrier": [0, 0, 0, 0, 0, 0, 0], "C left in broken ligands by its first dose": [0, 0, 0, 0, 0, 0, 0], "at_400_°C_where_the_cycles_give_no_growth": {"left_on_each_nm2": {"N*": 2.5}, "most_limiting_step": "Pt(CH3)2(cod)(g) → Pt(CH3)2(cod)*, in the dose and purge of Pt(CH3)2(cod). Its barrier on the bare face is 0.37 eV. Made ten times faster both ways, it raises the growth a few cycles later from 0.00019 to 0.00048, the most of 53 tried that pile up no residue. Over the last 20 of 200 more cycles the mean growth is 0.00048 with that haste, and 0.00019 without."}}, "rev-vdW-DF2, if every adsorbate crowds every other": {"50 to 500 °C": "no growth of Pt, with solid C favoured", "525 °C": "self-limited growth, with solid C favoured", "550 to 650 °C": "self-limited growth"}}, "one_simulated_cycle": {"about": "Cycle 3 of rev-vdW-DF2's simulation at 400 °C, on each nm². Only the largest amounts are given.", "doses": [{"dose": "Pt(CH3)2(cod)", "gases_given_off_less_taken_up": {"H2(g)": 14, "Pt(CH3)2(cod)(g)": -2.5, "HCN(g)": 1.4, "C2H2(g)": 0.21, "cod(g)": 0.17, "CH4(g)": 0.11, "N2(g)": 0.03}, "left_after_its_purge": {"N*": 2.1, "CCHCHCHCCHCHC*": 2.0, "CCHCHC*": 0.85, "CHCCHCHC*": 0.34, "CN*": 0.23, "CCHCHCHC*": 0.13}}, {"dose": "N2H4", "gases_given_off_less_taken_up": {"H2(g)": 1900000, "N2H4(g)": -1000000, "N2(g)": 890000, "NHNH(g)": 150000, "NH3(g)": 22000, "HCN(g)": 21, "C2H4(g)": 0.54}, "left_after_its_purge": {"N*": 3.8}}]}, "simulated_window_up_to_400_°C": {"rev-vdW-DF2": "375 to 400 °C", "r²SCAN+rVV10": "300 to 400 °C", "optB88-vdW": "400 °C", "RPBE": "none", "agreement": "The functionals disagree on whether there is one.", "rev-vdW-DF2, if every adsorbate crowds every other": "none", "what the precursor's own deposition leaves of each window if its carbon can also become graphite with no barrier": {"rev-vdW-DF2": "375 to 400 °C", "r²SCAN+rVV10": "300 to 400 °C", "optB88-vdW": "none"}, "caveat": "Within rev-vdW-DF2's window, a long dose of the precursor by itself favours solid C. It might go on decomposing on that solid, which the model can't show, so a real window may end far lower.", "solids_within_a_cycle": "At 400 °C rev-vdW-DF2 favours solid C after Pt(CH3)2(cod), by 1.10 eV an atom. The model keeps such atoms on top, for another dose to remove, so a real film may be less pure, or that solid.", "self-limited growth, without the window's other conditions": {"rev-vdW-DF2": "350 to 400 °C", "r²SCAN+rVV10": "300 to 400 °C", "optB88-vdW": "350 to 400 °C", "RPBE": "none"}}}